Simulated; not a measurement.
{"formula": "Ga12Al6Sn", "space_group": "R-3m", "property": "orbital make-up of the electronic states", "method": {"name": "r²SCAN, with Löwdin's projections of the states", "program": "our DFT code", "known_error": "In our tests on 61 crystals, our DFT code and VASP agreed within 0.05 eV on a centre and 1 point on a share nine times in ten, but another choice of orbitals often changes a share by 10 to 60% of itself, and typically moves a centre by 0.1 eV, or by 0.3 for an early metal's d and 0.7 for a metal's p."}, "notes": ["Our DFT code projects the states on free atoms' orbitals, made orthogonal by Löwdin's method, and our own script averages over energy, so counts and shares are approximate.", "A shell's centre is the mean energy of the middle 80% of its filled states, over all its element's atoms, and its marks are the means around their 10% and 90% points. Its count includes its share of the bonds, so a formally empty shell has one too.", "Energies are from the Fermi level, and states are counted down to −17 eV. A shell may have gaps between its marks, so its centre is a mean and needn't be a level. Weight in a distant band can pull a mark far out, and the centre too.", "Densities of states are of both spins, and are converged to about 5%, except beside narrow peaks and in dips. Those at the Fermi level are averaged over about 0.1 eV, so beside a steep edge they take in its tail.", "The rest of the states lies in shells that aren't named, such as most elements' outer s, or in no orbital, as between the atoms.", "These states are calculated without spin–orbit coupling, which would split Sn 5p.", "The remaining notes are on the crystal's structure and ground state.", "r²SCAN puts grey tin, the reference for Sn, about 0.1 eV per atom too far below white tin, the metal (against the real difference in Mehl et al., arXiv:2010.07168). So a metal's formation energy can be about 0.1 eV too high for each Sn atom, as our fit to measured intermetallics also finds, with a wide scatter. That changes its energy above the hull only where elemental Sn is a competing phase."], "values": {"filled_shells": {"Ga 4s": {"electrons_per_atom": 1.2, "centre_eV": -5.83, "lower_mark_eV": -10.1, "upper_mark_eV": -1.3}, "Ga 4p": {"electrons_per_atom": 1.9, "centre_eV": -3.96, "lower_mark_eV": -8.9, "upper_mark_eV": -0.7}, "Al 3p": {"electrons_per_atom": 1.9, "centre_eV": -4.54, "lower_mark_eV": -9.4, "upper_mark_eV": -0.9}, "Sn 5s": {"electrons_per_atom": 1.3, "centre_eV": -6.96, "lower_mark_eV": -10.0, "upper_mark_eV": -2.1}, "Sn 5p": {"electrons_per_atom": 2.4, "centre_eV": -2.91, "lower_mark_eV": -7.7, "upper_mark_eV": -0.6}}, "states_at_the_fermi_level_per_eV_per_atom": 0.33, "mean_states_per_eV_per_atom_in_ranges_from_the_fermi_level": {"−1.5 to 0 eV": 0.38, "−0.3 to 0 eV": 0.34, "0 to 0.3 eV": 0.35, "0 to 1.5 eV": 0.37}, "shares_at_the_fermi_level_percent": {"Ga 4p": 48, "Al 3p": 17, "Ga 4s": 17, "Sn 5p": 5, "Sn 5s": 1, "the rest": 11}, "states_at_the_fermi_level_per_eV_per_atom_of_its_element": {"Ga 4s": 0.088, "Ga 4p": 0.26, "Al 3p": 0.19, "Sn 5s": 0.072, "Sn 5p": 0.34}}, "structure": {"cell": {"a": 12.286, "c": 8.132}, "sites": [["Ga", "18f", 0.383, 0, 0], ["Ga", "18h", 0.0911, 0.9089, 0.7511], ["Al", "18h", 0.1243, 0.8757, 0.0721], ["Sn", "3b", 0, 0, 0.5]], "relaxed_in": "r²SCAN", "starting_structure": "a calculated one from the Alexandria database"}, "ground_state": {"method": "r²SCAN", "program": "our DFT code", "energy_above_hull_meV_per_atom": 85, "magnetic_order": "none"}, "notes_on_the_results": {"notes": ["Within 1.5 eV of the Fermi level the density of states, per eV and atom and averaged over about 0.1 eV, is highest (0.43) at +1.45 eV. Within 1.5 eV of the Fermi level it is lowest (0.33) at the Fermi level."]}, "run_times": {"this_property": ["Our DFT code, r²SCAN single point with density of states (19 atoms, 6×6×6 k-mesh, 10×10×10 k-mesh for the density of states): 53 s on 16 vCPUs (Intel Xeon)."]}}